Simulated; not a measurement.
{"formula": "CaY3Zn2", "space_group": "P4/mmm", "property": "magnetic ground state among collinear orders", "method": {"name": "r²SCAN", "program": "dft", "known_error": "On metals with no moment on V to Ni or in an f shell in our tests, it told rightly whether a magnet has a net moment or is an antiferromagnet in 4 of 7, gave moments to 7 of 18 that have no magnetic order, and made weak magnets' moments several times too large. Its competing phases and elements may have used any of our builds. Put on one zero, their energies agreed within 0.13 meV per atom in nine of ten, but about one magnetic run in fifty ended in another state."}, "notes": ["The moments are spins alone, and a site's is that within a sphere whose radius is about 0.4 of its atom's shortest bond.", "A label such as Y1 counts that element's sites, in the structure's order.", "The polarisation is averaged over about 0.1 eV."], "caution": "Some of these results are doubtful; see the notes after them.", "values": {"magnetic_order": "ferromagnetic", "kind_of_order_is_decided_in_this_method": false, "net_moment_μB_per_formula_unit": 1.16, "magnetisation_T": 0.082, "site_moments_μB": {"Ca": 0.11, "Y1": 0.09, "Y2": 0.14}, "spin_polarisation_at_fermi_level_percent": 22, "list_of_orders": [{"order": "parallel spins", "energy_meV_per_magnetic_atom": 0}, {"order": "spins opposed in all of the Y2–Y2 pairs at 5.84 Å", "energy_meV_per_magnetic_atom": 4.9}, {"order": "no moments", "energy_meV_per_magnetic_atom": 8.4}]}, "structure": {"cell": {"a": 3.596, "c": 12.769}, "sites": [["Ca", "1a", 0, 0, 0], ["Y", "1d", 0.5, 0.5, 0.5], ["Y", "2h", 0.5, 0.5, 0.2287], ["Zn", "2g", 0, 0, 0.3622]], "relaxed_in": "r²SCAN", "starting_structure": "a calculated one from the Alexandria database"}, "ground_state": {"method": "r²SCAN", "program": "dft", "energy_above_hull_meV_per_atom": 51}, "notes_on_the_results": {"notes": ["By their coarse meshes of k-points, the list's energies can be several meV off.", "The magnetic order is undecided, since a rougher run with opposed spins, which are slight within the atomic spheres, ended near or below parallel spins and wasn't followed up. The values are for the lowest of the other states. DFT often gives a metal weak moments that the real one lacks, so this one's may not be real.", "No state is clearly lower than this one, of those found from nine collinear starts. The list's distances and energies, per Y, are from rougher runs with fewer k-points, on the structure relaxed from parallel spins. With the full k-points, and relaxed only where that promised a gain, the best other state lies 5.0 meV per Y higher. One rougher run, whose opposed spins are slight within the atomic spheres, ended 2.9 meV per Y above parallel spins, and isn't counted among the other states. So parallel spins may lead by less or not at all."]}}